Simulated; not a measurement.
{"formula": "MnNi3Cu", "space_group": "C2", "property": "relaxed structure and formation energy", "method": {"name": "r²SCAN", "program": "dft", "known_error": "On magnetic metals in our tests, it missed measured formation enthalpies by 0.08 eV per atom and volumes by 2% on average. Its competing phases and elements may have used any of our builds. Put on one zero, their energies agreed within 0.13 meV per atom in nine of ten, but about one magnetic run in fifty ended in another state."}, "notes": ["A learned potential took the relaxation's first steps, and DFT finished it. No distortion of lower symmetry was looked for, except any that an order of spins or orbitals brings, so the crystal may be unstable against one.", "The hull is built from a list of measured and predicted phases of these elements, in the same method. Most of those were relaxed by a learned potential and then loosely by DFT, which in a few left the potential's cell as it was.", "In our tests the cohesive energies of 22 transition metals missed by 0.4 eV per atom on average, and a compound carries its elements' errors in proportion.", "The states at the Fermi level are averaged over about 0.1 eV.", "A label such as Ni1 counts that element's sites, in the structure's order.", "The formation energy is relative to antiferromagnetic δ-Mn (lower in r²SCAN than its usual form), ferromagnetic fcc Ni and fcc Cu.", "Our list of phases has no other structure of this formula, so none was compared.", "r²SCAN can give a metal moments that are too large, or that the real one lacks, and can choose the wrong order."], "structure": {"cell": {"a": 11.174, "b": 4.353, "c": 4.829, "beta": 104.82}, "sites": [["Mn", "4c", 0.1047, 0, 0.2181], ["Ni", "4c", 0.105, 0.1593, 0.7115], ["Ni", "4c", 0.201, 0.4985, 0.3969], ["Ni", "4c", 0.2004, 0.6604, 0.9006], ["Cu", "2a", 0, 0.4955, 0], ["Cu", "2b", 0, 0.6413, 0.5]], "relaxed_in": "r²SCAN", "before_relaxation": {"source": "a calculated one from the Alexandria database", "space_group": "C2", "cell": {"a": 11.25, "b": 4.377, "c": 4.871, "beta": 105.25}, "sites": [["Mn", "4c", 0.1056, 0, 0.2164], ["Ni", "4c", 0.1029, 0.1565, 0.71], ["Ni", "4c", 0.2008, 0.4972, 0.3979], ["Ni", "4c", 0.2006, 0.6586, 0.901], ["Cu", "2a", 0, 0.4966, 0], ["Cu", "2b", 0, 0.6459, 0.5]]}}, "values": {"formation_energy_eV_per_atom": -0.043, "energy_above_hull_meV_per_atom": 119, "cohesive_energy_eV_per_atom": 4.26, "band_gap_eV": 0.0, "states_at_fermi_level_per_eV_per_atom": 0.81, "unenhanced_sommerfeld_coefficient_mJ_per_K2_per_mol_of_atoms": 1.91, "density_g_per_cm3": 8.62, "volume_Å3_per_atom": 11.35, "magnetic_order": "ferromagnetic", "kind_of_order_is_decided_in_this_method": true, "net_moment_μB_per_formula_unit": 5.68, "dimensions_of_bonding": 3, "is_polar": true, "nearest_neighbours_Å": {"Ni–Ni": 2.46, "Mn–Ni": 2.47, "Ni–Cu": 2.49, "Cu–Cu": 2.5}, "neighbours": {"Mn": "8 Ni at 2.47 to 2.55 Å, 3 Cu (1 at 2.54, 1 at 2.55 and 1 at 2.58 Å) and 1 Mn at 2.72 Å [anticuboctahedron]", "Ni1": "6 Ni at 2.46 to 2.69 Å, 3 Mn (1 at 2.48, 1 at 2.54 and 1 at 2.55 Å) and 3 Cu (1 at 2.49, 1 at 2.51 and 1 at 2.63 Å) [anticuboctahedron]", "Ni2": "7 Ni at 2.46 to 2.54 Å, 3 Mn (1 at 2.47, 1 at 2.48 and 1 at 2.49 Å) and 2 Cu at 2.50 and 2.55 Å [anticuboctahedron]", "Ni3": "8 Ni at 2.48 to 2.53 Å, 2 Mn at 2.49 and 2.55 Å and 2 Cu at 2.51 and 2.56 Å [anticuboctahedron]", "Cu1": "2 Cu at 2.50 Å, 6 Ni (4 at 2.51 and 2 at 2.55 Å) and 4 Mn (2 at 2.55 and 2 at 2.58 Å) [anticuboctahedron]", "Cu2": "8 Ni at 2.49 to 2.63 Å, 2 Cu at 2.50 Å and 2 Mn at 2.54 Å [anticuboctahedron]"}, "lowest_mixture_of_other_formulas": [{"formula": "MnNi3", "space_group": "Pm-3m", "share_of_atoms": 0.8, "formation_energy_eV_per_atom": -0.203, "structure_is_from": "the Materials Project"}, {"formula": "Cu", "share_of_atoms": 0.2}], "energy_above_that_mixture_meV_per_atom": 119}, "run_times": {"relaxation_and_ground_state": ["The learned potential PET-OMat, first guess at the structure, which DFT may not use (10 atoms): 11 s on 4 vCPUs (AMD EPYC).", "r²SCAN single point (10 atoms, 100 k-points, spin-polarised): 17 s on 4 vCPUs (AMD EPYC).", "r²SCAN single point, 19 runs (spin-polarised): from 17 s (10 atoms, 324 k-points, light settings) to 2.8 min (40 atoms, 96 k-points, light settings) on 16 vCPUs, summing to 16 min.", "r²SCAN relaxation, 4 runs (spin-polarised): from 45 s (10 atoms, 360 k-points, 6 steps) to 2.9 min (40 atoms, 96 k-points, 6 steps) on 16 vCPUs, summing to 5.7 min.", "r²SCAN single point with band energies, 2 runs (10 atoms, 800 k-points, bands at 270 k-points, spin-polarised): 38 s to 1.8 min each on 16 vCPUs.", "Together these used 6.6 vCPU-hours."]}}